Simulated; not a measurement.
{"property": "XPS core-level shifts at a defect", "host": "β-Ga₂O₃", "formula": "Ga2O3", "space_group": "C2/m", "defect": "C on a site of O next to Ti on a site of Ga", "symbol": "C_O–Ti_Ga(-1)", "charge": -1, "series": ["Core-level shifts of C in β-Ga₂O₃", "Core-level shifts of Ti in β-Ga₂O₃", "Core-level shifts of the host's atoms around a guest on a site of O next to Ti on a site of Ga in β-Ga₂O₃"], "method": "Every value is calculated by DFT, and not measured, in the plane-wave PAW program VASP 6.6.1. The cell has 170 sites, on a lattice from r²SCAN in our DFT code, with one mean-value k-point, a cutoff of 410 eV, a finer grid for the density than usual and the PAW files C, Ga_d_GW, O and Ti_sv. The start is the lowest state of this charge in an earlier search of many sites, shapes and spins, in r²SCAN and HSE06. Its relaxation is in the meta-GGA r²SCAN, as a closed shell. That state's bonds, charges and core levels are used to choose at most three atoms, within 5.5 Å of the defect. On that structure, r²SCAN, the screened hybrid HSE06 and the GGA PBEsol give each one's binding energy as the difference of two total energies (ΔSCF), without and with a whole core hole. Its electron leaves the cell, the valence electrons relax, and the atoms and the other core electrons are held. The hole has no spin, and there is no spin–orbit coupling. Such an energy holds a constant of the PAW file, so only its shift is given, from a reference in the same supercell. Our own code aligns each cell with the perfect one by its far atoms' core levels, and takes out the potential of a charged defect's images, as Kumagai and Oba's point charges (Phys. Rev. B 89, 195205) in the crystal's calculated static permittivity. Bader charges are from critic2, with the smooth valence density summed in the whole density's basins, so they can differ from all-electron ones. The warm-ups start from neutral atoms' density, which in a charged cell draws a harmless warning from VASP's mixer (BRMIX).", "definitions": "A positive shift is to a higher binding energy. It's that between two peaks of one sample, with one Fermi level, in the limit of few defects. A defect that moves the Fermi level also moves all the peaks together, which isn't counted. A charged defect's own potential is counted, with no screening by free carriers or by a nearby defect of the other sign. The initial-state part is from the Kohn–Sham core level in the ground state, and the screening part is the rest, which is negative where the electrons screen the hole better than at the reference. The final state is the one that an SCF with a closed shell reached, and there are no satellites, widths or intensities. Few atoms lie beside a dilute defect, so a shift doesn't show that its peak could be seen. A small v is a vacancy.", "lab_check": "This method missed its lab check, whose mark was a mean miss of 25%. On 36 shifts of a host's atom with one or two known bonds changed, r²SCAN's mean miss was 0.63 eV, or 56% of the measured shifts' mean size (59% in HSE06 and 52% in PBEsol). Of the 34 that were measured at 0.3 eV or more, it gave 33 the right sign and 1 almost no shift, but it gave the smaller shift of Si–H in silicon the wrong sign. All are lines of O, C, Si, Ge or As, so no metal's line was checked, and none was measured at a lone defect in a bulk crystal. They are of the same bond at a surface, at an interface or in a film, where its strain, screening and charge differ. Our shift was too large in 13 of the 14 where our defect was charged (mostly O–H), and too small in 15 of the 22 where it was neutral. On 6 shifts between two forms of a guest, mostly in heavily doped or implanted samples, r²SCAN's mean miss was 2.55 eV (89%), with every sign right. Most of that miss is from two shifts in SiO₂ between forms of opposite charge, which it made about 2.5 times too large.", "known_error": "In our tests in r²SCAN, a cell about twice as large moved 35 shifts at 16 charged defects by a mean 0.02 eV (1.5% of their mean size) and at most 0.08, and 12 shifts at 6 neutral ones by a mean 0.04 eV (6%) and at most 0.15, at a deep defect in silicon. A cutoff of 600 eV with harder PAW files for the light elements moved 20 shifts by a mean 0.01 eV (0.7%). Like atoms' core levels in the perfect cells differ by up to 0.04 eV, and mostly by under 0.01, so a shift of under 0.1 eV means little. Searching 61 defects again, with three times the random moves, found a lower state at 7 of their 183 stable charges (4%).", "lines": [{"line": "C 1s", "atom": "C1", "which": "the defect's own C", "neighbours_in_r²SCAN": "3 Ga at 1.88 to 2.00 Å and 1 Ti at 1.93 Å", "Bader_charge_in_r²SCAN_e": -1.55, "against": "the line of C_i(+4) in the same crystal", "note": "With the hole in the reference the lowest empty level lies only 0.03 eV in r²SCAN above the highest filled one, at this k-point, and the far atoms feel only part of the charge that they do of a hole in the perfect crystal (50% in r²SCAN). So some charge may have fallen towards that hole, or another final state may lie close by, and this shift is less sure.", "shift_eV": {"r²SCAN": -11.42, "HSE06": -11.91}, "no_value": {"PBEsol": "Its reference gave no value. With the core hole, the far atoms feel about half of the usual charge or less, by a rough test of ours. So unless a filled defect level is only polarised, the valence band may have given the defect much of an electron, leaving a hole spread over the cell, whose energy this cell can't give."}, "agreement_between_methods": "The two methods agree on the sign. They span 0.49 eV, or 4% of their mean size.", "parts_in_r²SCAN_eV": {"initial_state": -10.18, "screening": -1.24}, "alignment_and_images_included_in_r²SCAN_eV": -1.47, "reference_sites_in_r²SCAN": [{"neighbours": "3 O at 1.29 to 1.30 Å", "Bader_charge_e": 2.3}]}, {"line": "Ti 2p", "atom": "Ti2", "which": "the defect's own Ti", "neighbours_in_r²SCAN": "5 O at 1.91 to 2.22 Å and 1 C at 1.93 Å", "Bader_charge_in_r²SCAN_e": 2.16, "against": "the line of Ti_Ga(+1) in the same crystal", "note": "With the hole the far atoms feel only part of the charge that they do of a hole in the perfect crystal (67% in r²SCAN and 67% in PBEsol). So some charge may have fallen towards that hole, or another final state may lie close by, and this shift is less sure. With the hole in the reference the lowest empty level lies only 0.13 eV in PBEsol above the highest filled one, at this k-point. So some charge may have fallen towards that hole, or another final state may lie close by, and this shift is less sure.", "shift_eV": {"r²SCAN": -2.52, "PBEsol": -2.32}, "no_value": {"HSE06": "A run crashed, or passed its limit of time or memory."}, "agreement_between_methods": "The two methods agree on the sign. They span 0.20 eV, or 8% of their mean size.", "parts_in_r²SCAN_eV": {"initial_state": -2.33, "screening": -0.19}, "alignment_and_images_included_in_r²SCAN_eV": -0.59, "reference_sites_in_r²SCAN": [{"neighbours": "6 O at 1.88 to 2.10 Å", "Bader_charge_e": 2.35}]}, {"line": "Ga 2p", "atom": "Ga5", "which": "the Ga whose bonds the defect changes most, or one of several such, which is on or near a site of its own, 2.0 Å from the nearest part of the defect", "neighbours_in_r²SCAN": "5 O at 1.94 to 2.35 Å and 1 C at 1.95 Å", "Bader_charge_in_r²SCAN_e": 1.81, "against": "the line of Ga on the same kind of site in the perfect crystal", "shift_eV": {"r²SCAN": -0.97, "HSE06": -1.01, "PBEsol": -0.91}, "shift_from_the_mean_line_of_all_its_sites_eV": {"r²SCAN": -1.01, "HSE06": -1.05, "PBEsol": -0.97}, "agreement_between_methods": "The three methods agree on the sign. They span 0.10 eV, or 10% of their mean size.", "parts_in_r²SCAN_eV": {"initial_state": -0.62, "screening": -0.35}, "alignment_and_images_included_in_r²SCAN_eV": -0.25, "reference_sites_in_r²SCAN": [{"share": 0.5, "neighbours": "4 O at 1.84 to 1.87 Å", "Bader_charge_e": 1.91, "shift_from_the_mean_eV": 0.04}, {"is_this_atom's": true, "share": 0.5, "neighbours": "6 O at 1.94 to 2.08 Å", "Bader_charge_e": 2.0, "shift_from_the_mean_eV": -0.04}]}], "structure_in_r²SCAN": {"shape": "One C lies on a 4-fold site of O, with 3 Ga at 1.88 to 2.00 Å and 1 Ti at 1.93 Å. One Ti lies on a 6-fold site of Ga, with 5 O at 1.91 to 2.22 Å and 1 C at 1.93 Å. Those two atoms are 1.93 Å apart. The site of O that holds C is of kind 1 of 3, which has 4 Ga at 1.87 to 2.07 Å in the perfect crystal. The site of Ga that holds Ti is of kind 2 of 2, which has 6 O at 1.94 to 2.07 Å in the perfect crystal.", "largest_force_eV_per_Å": 0.02, "triplet_above_the_closed_shell_at_this_structure_and_k_point_eV": 2.34, "nearest_and_most_shifted_atoms": {"columns": "atom, x, y and z (Å from the defect's middle), Bader charge (e), and initial-state shift (eV; C 1s, Ga 2p, O 1s and Ti 2p) from its own site in the perfect crystal, or for one of the defect's own atoms from its reference", "rows": ["C1 0.098 0.666 -0.690 -1.55 -10.18", "Ti2 -0.098 -0.665 0.690 +2.16 -2.33", "Ga3 1.450 0.695 -1.991 +1.70 -0.90", "O4 -0.500 0.675 1.987 -1.27 -0.28", "Ga5 -1.681 0.718 -1.494 +1.81 -0.62", "O6 1.855 -0.829 1.078 -1.29 -0.21", "Ga7 -0.034 2.191 0.602 +1.84 -0.59", "O8 -2.004 -0.990 0.082 -1.31 -0.77", "O9 -0.389 -2.397 1.881 -1.31 -0.67", "O10 0.113 -2.383 -0.696 -1.31 -0.49", "O11 -1.990 2.341 0.022 -1.31 -0.80", "O12 -1.499 -0.889 -2.587 -1.30 -0.48", "O13 1.887 2.232 1.080 -1.30 -0.45", "O14 -1.482 2.292 -2.612 -1.31 -0.49", "O15 2.511 -0.844 -1.774 -1.30 -0.54", "O16 2.512 2.228 -1.771 -1.30 -0.49", "O17 1.033 0.695 -3.808 -1.31 -0.51"]}, "references": {"C_i(+4)": "One C lies between the sites, with 3 O at 1.29 to 1.30 Å. Of the host's other atoms, these have drawn apart: Ga–O from 1.94 to 2.81 Å and Ga–O from 1.94 to 2.80 Å.", "Ti_Ga(+1)": "One Ti lies on a 6-fold site of Ga, with 6 O at 1.88 to 2.10 Å. The site of Ga that holds Ti is of kind 2 of 2, which has 6 O at 1.94 to 2.08 Å in the perfect crystal."}, "primitive_cell_Å": ["0.0000 3.0398 0.0000", "-1.3888 0.0000 5.6410", "6.1283 -1.5199 0.0022"], "supercell_matrix": [[-2, -2, -1], [-4, 1, 0], [1, -1, -2]], "nearest_image_Å": 12.6}, "run_times": ["r²SCAN relaxation in VASP, with core levels and a triplet's single point, 3 runs (170 to 171 atoms): 1,975 to 2,858 s each on 16 vCPUs (AMD EPYC).", "r²SCAN relaxation of the perfect cell in VASP, with core levels (170 atoms): 1,010 s on 16 vCPUs (AMD EPYC).", "r²SCAN single point in VASP, and its Bader charges in critic2, 4 runs (170 to 171 atoms): 614 to 809 s each on 16 vCPUs (AMD EPYC).", "r²SCAN single points without a core hole and with each, in VASP, from a semilocal warm-up, 5 runs (170 to 171 atoms): 1,488 to 2,211 s each on 16 vCPUs (AMD EPYC, Intel Xeon).", "HSE06 single point without a core hole, in VASP, from a semilocal warm-up, 4 runs (170 to 171 atoms): 1,818 to 2,895 s each on 16 vCPUs (AMD EPYC, Intel Xeon).", "HSE06 single point with a core hole, in VASP, from a semilocal warm-up, 8 runs (170 to 171 atoms): 2,048 to 4,410 s each on 16 vCPUs (AMD EPYC, Intel Xeon).", "PBEsol single points without a core hole and with each, in VASP, from a semilocal warm-up, 5 runs (170 to 171 atoms): 679 to 1,054 s each on 16 vCPUs (AMD EPYC, Intel Xeon).", "PBEsol single point without a core hole, in VASP, from a semilocal warm-up (170 atoms): 371 s on 16 vCPUs (AMD EPYC).", "HSE06 single point in VASP, with no result as it passed its time limit: 25,204 s on 16 vCPUs (Intel Xeon)."]}